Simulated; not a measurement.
{"formula": "LaIr2Sn4", "space_group": "Pnma", "property": "plasma frequency and Fermi velocity", "method": {"name": "r²SCAN", "program": "The DFT code and BoltzTraP2 26.3.1", "known_error": "In our tests on 28 metals, its plasma frequencies missed the measured ones by 13% in the median and were mostly too high, most of all in the magnets Fe and FeSn, at 1.7 and 2.6 times the measured."}, "notes": ["BoltzTraP2 interpolated the bands from 1104 irreducible k-points. The sums over the Fermi surface are at 300 K, without spin–orbit coupling. The plasma frequency is Drude's, unscreened. All electrons are taken to have one mean free path λ, which isn't calculated. Correlations that make electrons heavier are left out."], "values": {"plasma_frequency_eV": 2.84, "rms_fermi_velocity_1e5_m_per_s": 5.13, "resistivity_times_mean_free_path_1e-16_ohm_m2": 33.5, "lowest_plasma_frequency_eV": 1.34, "highest_plasma_frequency_eV": 4.19, "resistivity_times_mean_free_path_along_best_axis_1e-16_ohm_m2": 16.2, "resistivity_times_mean_free_path_along_worst_axis_1e-16_ohm_m2": 129}, "structure": {"cell": {"a": 18.565, "b": 4.523, "c": 7.258}, "sites": [["La", "4c", 0.1416, 0.25, 0.0044], ["Ir", "4c", 0.2133, 0.25, 0.5186], ["Ir", "4c", 0.4654, 0.25, 0.7521], ["Sn", "4c", 0.0672, 0.25, 0.4778], ["Sn", "4c", 0.305, 0.25, 0.2244], ["Sn", "4c", 0.318, 0.25, 0.8066], ["Sn", "4c", 0.4681, 0.25, 0.3657]], "relaxed_in": "r²SCAN", "starting_structure": "a calculated one from the Alexandria database"}, "ground_state": {"method": "r²SCAN", "program": "dft", "energy_above_hull_meV_per_atom": 0, "magnetic_order": "none"}, "notes_on_the_results": {"notes": ["The plasma frequency is 4.19 eV along b, 2.20 along c and 1.34 along a, with a root mean square of 2.84. On their own k-mesh, these sums have 0.26 states per eV and atom at the Fermi level.", "The resistivity times λ is 16.2 × 10⁻¹⁶ Ω m² along b, 49.3 along c and 129 along a, with a harmonic mean of 33.5."]}, "run_times": {"this_property": ["r²SCAN single point with band energies, 10 runs (28 atoms, 84 k-points): from 35 s (bands at 33 k-points) to 5.0 min (bands at 320 k-points) on 16 vCPUs (Intel Xeon), summing to 26 min.", "BoltzTraP2, band interpolation and Boltzmann transport, 5 runs (28 atoms): from 2 s (9 bands, 33 irreducible k-points) to 7 s (11 bands, 1,104 irreducible k-points) on 4 vCPUs (AMD EPYC), summing to 17 s.", "Together these used 6.8 vCPU-hours."]}}